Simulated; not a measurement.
{"material": "amorphous In₂O₃", "defect": "Zr in place of In", "method": "These results are calculated by density functional theory, in the hybrid HSE06 unless a key names another functional. The film is modelled by 6 periodic cells, with no surface, which were chosen from 8 for a low energy and a wide gap. First the learned potential PET-MAD-S 1.6 quenched them from the melt at about 60 K/ps, with springs to keep hot anions from pairing. r²SCAN then aged each by keeping whichever of over 100 local disturbances lowered it, and r²SCAN+rVV10 relaxed it to zero stress. Plain r²SCAN then relaxed its atoms once more. Each site is a random In atom of a cell. The film only relaxes about the defect, and isn't melted or annealed with it, so an impurity that was there during growth may be bonded otherwise. Our plane-wave PAW DFT code relaxed each charge at fixed volume and spin, first in r²SCAN (500 eV) from distorted starts and from the neighbouring charges' structures, and then in HSE06 (450 eV) from the best of those, at the k-point (¼, ¼, ¼), with Γ too for the band edges. Spin–orbit coupling and zero-point motion are left out. Charged cells have Kumagai and Oba's correction, and vertical levels that of Gake et al., both in our own code, with the film's dielectric constants from perturbation theory in r²SCAN, at Γ in one to three of its cells.", "known_error": "In our tests, mostly on vacancies, H and main-group guests in oxides and nitrides, a site's thermodynamic level in HSE06 moved by 0.05 eV in VASP at the same structures (root mean square), by 0.2 in a cell four times as large, and by 0.2 with 60% more starts, which moved a mean of six sites by 0.1. Most hardly moved, and a few by 1 eV or more. Those starts moved HSE06's vertical levels by 0.4 eV, and formation energies in both HSE06 and r²SCAN by 0.2, apart from two sites in Si₃N₄. Where we compared them, HSE06's gaps of such cells lay from about 1.5 eV under measured ones (SiO₂ and AlN) to about 1 over (Nb₂O₅), so whether a level near an edge is in a real film's gap isn't settled.", "check_against_measurements": "In HSE06, eleven vertical levels in amorphous oxides were 0.9 eV from measured absorption, photoemission and detrapping energies (root mean square), which misses our bar of 0.6, though an absorption also has the attraction that these leave out. The error in a change was 1.2 eV, against 2.1 for predicting none. HSE06's thermodynamic levels in two silicate glasses failed against redox potentials in melts: under 80% of pairs were in order, and changes were worse than predicting none. A melt compensates each charge and these cells don't, and the errors follow the defect's charge, by about 1 eV for each unit.", "definitions": "A level is the Fermi level at which two relaxed charges are equal in energy, whatever barrier lies between them. A vertical level keeps the atoms of its first charge, and has no attraction between electron and hole. Each method's edges are its own highest filled and lowest empty levels of the same cell with nothing added. They can be tail states, and they and the film's own traps can lie on the miscoordinated atoms that a fast quench leaves. U is the level at which a charge gains an electron less that at which it loses one. It is given only at sites where every carrier is on or beside the defect, and the spin on the Zr changes in both steps with no bond between anions made or broken, so its mean needn't be the difference of the mean levels. A carrier counts as spread if under about half of it lies in a sphere of 15 atoms' volume. So small a cell can't hold a shallow, hydrogen-like state. A state with no unpaired electron is spin-restricted. Each method has its own state of each charge, which is the lowest that it found, except that one with a spread carrier has to be 0.7 eV lower to count, and one with a carrier trapped elsewhere 0.5 eV. Charges that weren't tried can be lower, as the film itself can trap further carriers. A bond is any contact within 0.45 Å of the covalent radii's sum that no third atom bridges at over 80°. Formation energies have the Fermi level at the method's own valence edge, and exchange atoms with ω-Zr and tetragonal In. They leave out what the glass itself gained, where undoing the defect shows a gain. If the Zr held all the change, its formal valence would be the charge plus 3. An atom's spin or share is that in its Voronoi cell.", "charges_tried": ["+1", "0", "−1"], "site": "6 of 6", "place_angstrom": [4.49, 6.58, 10.65], "bonds_of_the_In_that_was_there_in_r2scan": "O at 2.08, O at 2.13, O at 2.14, O at 2.15, O at 2.27, O at 2.40 Å", "the_host_cells_atoms_by_number_of_bonds_in_r2scan": {"In": {"4": 2, "5": 14, "6": 26}, "O": {"3": 18, "4": 45}}, "structure_before_relaxing_made_from_the_r2scan_host": {"lattice_angstrom": [[11.259, -0.035, -0.654], [-0.027, 11.028, 0.091], [-0.638, 0.089, 11.024]], "positions_angstrom": {"In1": [0.72, 10.88, 9.2], "In2": [7.15, 8.45, 10.65], "In3": [0.12, 1.04, 3.7], "In4": [6.17, 4.48, 4.5], "In5": [6.63, -0.08, 4.91], "In6": [7.61, 6.42, 7.94], "In7": [10.41, 7.83, 2.29], "In8": [1.18, 4.99, 9.66], "In9": [8.27, 10.17, 2.39], "In10": [10.81, 8.02, 9.07], "In11": [3.63, 9.6, 10.62], "In12": [7.71, 7.74, 4.87], "In13": [8.23, 2.53, 2.06], "In14": [1.79, 7.67, 4.61], "In15": [1.99, 6.27, 1.59], "In16": [2.97, 4.67, 5.1], "In17": [6.49, 0.82, 10.46], "In18": [0.87, 2.53, 6.79], "In19": [9.32, 2.75, 8.66], "In20": [5.06, 8.12, 2.64], "In21": [4.71, 7.29, 5.83], "In22": [-0.7, 5.95, 6.53], "In23": [1.87, 10.05, 2.02], "In24": [1.62, 2.41, 0.79], "In25": [3.01, 10.61, 6.04], "In26": [4.08, 4.63, 8.11], "In27": [4.63, 3.55, 1.15], "In28": [5.5, 9.62, 8.06], "In29": [9.04, 2.07, 5.19], "In30": [2.17, 7.76, 7.84], "In31": [10.31, 10.77, -0.1], "In32": [6.56, 4.09, 10.12], "In33": [7.63, 5.96, 1.83], "In34": [10.71, 9.65, 5.24], "In35": [3.25, 1.99, 3.69], "In36": [8.71, 10.1, 7.73], "In37": [10.16, 5.12, -0.29], "In38": [6.27, 1.98, 7.12], "In39": [0.11, 4.35, 3.65], "In40": [3.28, 1.84, 8.97], "In41": [5.28, 0.47, 1.94], "O42": [10.8, 5.76, 1.65], "O43": [1.98, 3.65, 8.28], "O44": [2.46, 2.71, 5.44], "O45": [6.4, 7.57, 1.16], "O46": [0.03, 9.66, 11.04], "O47": [4.36, 3.42, 9.99], "O48": [8.71, 8.06, 8.79], "O49": [2.01, 0.73, 7.52], "O50": [0.33, 6.61, 8.25], "O51": [1.97, 5.71, 3.6], "O52": [1.72, 1.25, 10.27], "O53": [8.78, 3.69, 0.42], "O54": [10.75, 9.52, 7.48], "O55": [9.86, 0.67, 8.89], "O56": [3.73, 7.26, 1.06], "O57": [8.85, 0.79, 0.81], "O58": [7.88, 0.71, 6.55], "O59": [6.47, 7.98, 6.83], "O60": [3.58, 1.78, 1.6], "O61": [7.17, 2.28, 9.05], "O62": [5.83, 5.66, 8.89], "O63": [2.01, 9.12, 9.42], "O64": [6.0, 6.63, 4.13], "O65": [10.35, 10.03, 3.13], "O66": [0.6, 0.63, 1.64], "O67": [1.29, 2.82, 2.88], "O68": [7.2, 10.22, 9.25], "O69": [0.07, 6.41, 10.91], "O70": [4.99, 0.82, 3.92], "O71": [8.54, 7.45, 2.99], "O72": [7.96, 0.91, 3.56], "O73": [4.39, 3.87, 3.46], "O74": [1.46, 9.16, 6.14], "O75": [-1.11, 3.02, 7.43], "O76": [10.92, 0.86, 5.14], "O77": [4.58, 0.19, 9.49], "O78": [11.7, 4.45, 5.03], "O79": [3.84, 8.84, 7.1], "O80": [8.66, 9.43, 5.66], "O81": [3.89, 9.91, 1.58], "O82": [-0.4, 3.61, 10.58], "O83": [6.63, 9.36, 3.66], "O84": [3.76, 8.4, 4.26], "O85": [5.19, 0.07, 6.49], "O86": [10.0, 2.68, 3.29], "O87": [10.95, 7.44, 4.43], "O88": [6.58, 10.27, 0.96], "O89": [7.65, 4.31, 3.07], "O90": [8.5, 6.41, -0.04], "O91": [9.36, 9.09, 0.81], "O92": [2.63, 6.5, 6.2], "O93": [7.21, 3.11, 5.65], "O94": [1.22, 8.18, 2.58], "O95": [2.67, 4.4, 0.62], "O96": [8.54, 6.17, 6.06], "O97": [4.43, 2.69, 7.41], "O98": [2.13, 0.1, 3.97], "O99": [5.13, 8.39, 9.74], "O100": [6.36, 2.08, 1.05], "O101": [3.0, 6.17, 9.16], "O102": [8.54, 4.75, 8.85], "O103": [4.83, 5.14, 6.11], "O104": [6.05, 4.98, 0.72], "Zr105": [4.49, 6.58, 10.65]}}, "gap_in_hse06_ev": 1.91, "gap_in_r2scan_ev": 0.88, "levels": [{"charges": "+1/0", "above_valence_edge_in_hse06_ev": null, "below_conduction_edge_in_hse06_ev": null, "notes_on_hse06": ["Here there is no value, as a carrier is spread over the cell at charge 0."]}, {"charges": "0/−1", "above_valence_edge_in_hse06_ev": null, "below_conduction_edge_in_hse06_ev": null, "notes_on_hse06": ["Here there is no value, as a carrier is spread over the cell at charge 0 and −1."]}], "states_in_hse06": [{"charge": "+1", "unpaired_electrons": 0, "lowest_of_the_charges_tried_at_fermi_levels": "throughout the gap", "formation_energy_in_r2scan_ev": -6.67, "correction_included_in_hse06_ev": 0.16, "bonds_of_the_added_Zr": "O at 2.02, O at 2.02, O at 2.06, O at 2.11, O at 2.19, O at 2.34 Å", "unpaired_electrons_tried_in_either_method": [0], "starts": {"HSE06": 1, "r²SCAN": 6}, "largest_force_ev_per_angstrom": 0.044, "relaxed_positions_of_atoms_that_moved_over_0.15_angstrom": {"O53": [8.67, 3.83, 0.49], "O56": [3.75, 7.11, 1.02]}}, {"charge": "0", "unpaired_electrons": 1, "carriers": "some spread over the cell", "bonds_of_the_added_Zr": "O at 2.02, O at 2.02, O at 2.06, O at 2.11, O at 2.19, O at 2.34 Å", "atoms_with_most_spin": [{"atom": "In25", "spin": 0.03, "from_the_added_atom_angstrom": 6.3, "bonds": "O at 2.11, O at 2.19, O at 2.23, O at 2.24, O at 2.27 Å"}], "unpaired_electrons_tried_in_either_method": [1], "starts": {"HSE06": 2, "r²SCAN": 7}, "largest_force_ev_per_angstrom": 0.041, "relaxed_positions_of_atoms_that_moved_over_0.15_angstrom": {"In11": [3.55, 9.71, 10.55], "O53": [8.67, 3.84, 0.5], "O56": [3.76, 7.1, 1.02]}}, {"charge": "−1", "unpaired_electrons": 0, "carriers": "some spread over the cell", "bonds_of_the_added_Zr": "O at 2.02, O at 2.03, O at 2.06, O at 2.11, O at 2.19, O at 2.33 Å", "unpaired_electrons_tried_in_either_method": [0, 2], "starts": {"HSE06": 2, "r²SCAN": 10}, "largest_force_ev_per_angstrom": 0.03, "relaxed_positions_of_atoms_that_moved_over_0.15_angstrom": {"In11": [3.55, 9.72, 10.55], "O53": [8.66, 3.84, 0.5], "O56": [3.76, 7.09, 1.03]}}]}